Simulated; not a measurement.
{"formula": "MgTiO3", "space_group": "R-3", "property": "the optical frequencies, with the atoms that move in each", "method": {"name": "lattice dynamics at Γ, starting from the crystal as relaxed in RPBE", "program": "our DFT code", "run_in": "RPBE", "as_run": ["Our DFT code calculated the vibrations at Γ by perturbation theory in RPBE, for the relaxed crystal."], "in_general": "The harmonic frequencies at the zone centre of the primitive cell are calculated in the ground state's own method and magnetic order, for a metal or an insulator. They leave out the longitudinal shift, anharmonicity and the rest of the zone, so they can't show that a crystal is stable. Against 15 or more crystals' measurements, r²SCAN's and HSE06's highest frequency was typically 2 or 3% off, more if soft. Our DFT code gives the force constants, or VASP the forces on displaced atoms, from which our own scripts take them. The scripts impose the crystal's symmetry and the acoustic sum rule, and find the modes."}, "notes": ["Our DFT code calculated the vibrations at Γ by perturbation theory in RPBE, for the relaxed crystal."], "values": {"lowest_optical_vibration_at_Γ_in_cm⁻¹": 204, "highest_vibration_at_Γ_without_the_longitudinal_shift_in_cm⁻¹": 678}, "structure": {"cell": {"a": 5.139, "c": 14.202}, "sites": [["Mg", "6c", 0, 0, 0.1452], ["Ti", "6c", 0, 0, 0.357], ["O", "18f", 0.0153, 0.3716, 0.9203]], "relaxed_in": "RPBE", "starting_structure": "a measured one from the Crystallography Open Database"}, "notes_on_the_results": {"notes": ["Optical vibrations at Γ in cm⁻¹, each with the element that has the largest share of its kinetic energy: 204 (70% Ti), 234 (×2, 50% O), 259 (×2, 73% O), 275 (71% Mg), 278 (50% O), 290 (×2, 59% Mg), 292 (×2, 59% O), 319 (×2, 72% Mg), 372 (99% O), 378 (59% O), 411 (×2, 93% O), 450 (99% O), 452 (×2, 63% O), 460 (59% O), 512 (×2, 85% O), 605 (×2, 82% O), 675 (92% O), 678 (98% O). In a polar crystal these are the transverse frequencies.", "Each element's frequency in cm⁻¹, if one of its atoms moved in every primitive cell, all in step, with the other atoms held, as a root mean square over sites and directions: Mg 288, Ti 333 and O 437. The root mean square of all the frequencies at Γ, with the three acoustic ones as zero, is 391 cm⁻¹."]}, "run_times": {"this_calculation": ["Our DFT code, RPBE DFPT Γ-point phonons with their ground state (10 atoms, 98 k-points): 18 s on 16 vCPUs (Intel Xeon)."]}}